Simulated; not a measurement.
{"series": "Trapped holes in amorphous In–Ga–Zn oxides with In:Zn = 1:2", "what_changes": "Ga's share of the cations, and the rate of cooling where the members' names differ in it", "about": "These values are gathered from the members' own records, and the series may have further members that aren't given here. A pair of members is compared in the methods that have both. The methods disagree on it if two put it in opposite orders, each by more than any stated margin, and it's otherwise too close to tell if one is within that margin. Signs are counted likewise. A percentage is null where the mean size is within the margin. Agreement between methods doesn't show that they're right.", "quantities": [{"quantity": "the mean over sites of the level (+2/0) from the conduction edge, in eV", "methods_and_checks": ["Plane-wave PAW DFT in our DFT code, in periodic amorphous cells of about 72 metal atoms that a learned potential quenched and r²SCAN relaxed. r²SCAN found the structures, and the hybrids are single points there. DD-PBE0 has 1/ε∞ of exact exchange, and HISS is a double range-separated hybrid. Each site is an O that was chosen for having the largest share of its cell's highest filled level in r²SCAN. \"HSE06, relaxed\" is no single point, but has each structure converged again in HSE06. At each charge DFT relaxed starting structures about the site. Where a first round of those gave a form of the wanted sort, with an even number of electrons, a learned potential proposed more. The lowest form of that sort was taken, which needn't be the lowest in the cell. Where hops were searched, it then settled, step by step, into any lower minimum that it reaches with its charge kept, either over less than 0.2 eV or, if that minimum is no hop away, by a way no higher than its lowest hop. The film wasn't annealed about it. No atom comes or goes, and charge 0 is the perfect film. At +2 two O are bonded, as a peroxide. The first starts lay within about 3.5 Å of the chosen O, and were followed wherever they relaxed to. At +1 one hole is trapped, within 4.2 Å of the chosen O, and may lie on other atoms. A single hole counts as trapped if two atoms have at least 0.45 of its spin in r²SCAN, by Hirshfeld's moments. r²SCAN tends to spread a hole, and to distort the film too little about it. It may find none where a hybrid would, and the hybrids' single points may bind one too weakly. That, or a missed form, would make the correlation energy U too low. So a hole was also relaxed in HSE06 directly, with the metals pushed back from one O near the defect, and the spin set there. It began from r²SCAN's lowest minimum, or from the form with no hole, and r²SCAN's starts may include its result. In \"HSE06, relaxed\", levels and comparisons between sites take the lower of the two forms, unless that hole went over 4.2 Å away. Where it's over 0.1 eV the lower, those comparisons leave out the other methods' values that involve this charge, as a film's means always do. They leave out those values in every method where HSE06's hole didn't stay at the defect, and r²SCAN's lies over 0.2 eV above one that spread or went elsewhere. A formation energy has the Fermi level at the same method's conduction edge and has Kumagai and Oba's correction for a charge's images. A level (q/q′) is the Fermi level at which those charges' lowest forms tie. Unless they say otherwise, levels are counted from the same method's conduction edge in the perfect cell, with its atoms at rest, so a positive one is in the band. The valence edge is that cell's highest filled level, and a level under it means that the holes would rather be in the band. Two charges' forms may lie at different places, and what is calculated from both then includes the energy of that move. A site that has no such form, as one that traps nothing, has no value. Two sites that lead to one form count once. The methods share their sites, so they can agree on a difference that is only the sites' scatter. At 30 sites of ten such defects in three compositions, r²SCAN's search was repeated with up to twice the starts and other random shakes. Of their 55 forms, 51 kept their energy within 0.05 eV. The other four differed by 0.3 to 0.5 eV (20 to 35% of r²SCAN's mean gap), two each way, so a search can miss a lower form. In cells four times as large, relaxed again in r²SCAN at the lower cutoff and with no new search, 55 formation energies moved by 0.13 eV, and 39 levels by 0.12 (root mean squares; both about 9% of that gap). Those of charged added O, of two holes and of two trapped electrons moved by up to 0.5. One lone hole spread further there. At the same structures, 16 r²SCAN levels differed in VASP by 0.04 eV, and 47 formation energies by 0.08 (root mean squares; 3 and 6% of that gap). From each method's conduction edge, 27 two-electron levels of added O, and of N, F or Cl in an O's place, lay on average 0.60 eV higher in r²SCAN than in the RPA with G₀W₀'s edge, and 0.42 higher in HSE06 (20 and 14% of G₀W₀'s gap). DD-PBE0's and HISS's differed from the RPA's by 2 and 4% of it (root mean squares). No energy or level of this defect in an amorphous film was compared with a measurement, so those and their trends with composition are unchecked. We found no sound measured energy of a peroxide of In, Ga or Zn. In crystals, the enthalpies of making Li₂O₂, SrO₂ and BaO₂ from their metals' oxides and O₂ were compared with measured ones, at 298 K and with r²SCAN's harmonic modes. HSE06's were too high by 0.29 eV for each added O (a root mean square; 49% of their size), which misses our bar of 0.2 eV, DD-PBE0's by 49%, HISS's by 41% and r²SCAN's by 27%. HSE06's changes between metals were off by 17% of the measured changes, within our bar of 50%. In crystalline β-Ga₂O₃ a spin resonance is put down to a hole that traps itself on one O, though that is disputed. r²SCAN's search found none there, which is a miss. HSE06's direct relaxation was added after that, and so doesn't count, but traps one, with its level 0.14 eV (3% of the gap) over the valence edge. HSE06's gap of amorphous InGaZnO₄ is 21% under measured ones, and DD-PBE0's and HISS's are 8 to 9% over."], "members": [{"member": "In:Ga:Zn = 1:0:2, cooled at 10 K/ps", "note": "Over 7 of 7 sites, with a standard error of about 0.06.", "r²SCAN": -1.18, "HSE06": -1.38, "DD-PBE0": -1.68, "HISS": -1.87, "HSE06, relaxed": -1.4}, {"member": "In:Ga:Zn = 1:1:2, cooled at 30 K/ps", "note": "Over 8 of 8 sites, with a standard error of about 0.04.", "r²SCAN": -1.59, "HSE06": -1.81, "DD-PBE0": -2.24, "HISS": -2.28, "HSE06, relaxed": -1.83}, {"member": "In:Ga:Zn = 1:3:2, cooled at 10 K/ps", "note": "Over 8 of 8 sites, with a standard error of about 0.06.", "r²SCAN": -1.89, "HSE06": -2.12, "DD-PBE0": -2.62, "HISS": -2.61, "HSE06, relaxed": -2.14}], "agreement": {"margin": 0.08, "all methods": {"on_each_member's_sign": {"agree": 3, "disagree": 0}, "on_each_pair's_order": {"agree": 3, "disagree": 0}}, "HSE06 against r²SCAN": {"on_each_member's_sign": {"agree": 3, "disagree": 0}, "on_each_pair's_order": {"agree": 3, "disagree": 0}, "mean_difference": -0.217, "mean_absolute_difference_as_percent_of_the_mean_size": 13.9, "mean_absolute_difference_in_changes_between_members_as_percent_of_their_mean_size": 4.2}, "DD-PBE0 against r²SCAN": {"on_each_member's_sign": {"agree": 3, "disagree": 0}, "on_each_pair's_order": {"agree": 3, "disagree": 0}, "mean_difference": -0.627, "mean_absolute_difference_as_percent_of_the_mean_size": 40.3, "mean_absolute_difference_in_changes_between_members_as_percent_of_their_mean_size": 32.4}, "HISS against r²SCAN": {"on_each_member's_sign": {"agree": 3, "disagree": 0}, "on_each_pair's_order": {"agree": 3, "disagree": 0}, "mean_difference": -0.7, "mean_absolute_difference_as_percent_of_the_mean_size": 45.1, "mean_absolute_difference_in_changes_between_members_as_percent_of_their_mean_size": 4.2}, "HSE06, relaxed against r²SCAN": {"on_each_member's_sign": {"agree": 3, "disagree": 0}, "on_each_pair's_order": {"agree": 3, "disagree": 0}, "mean_difference": -0.237, "mean_absolute_difference_as_percent_of_the_mean_size": 15.2, "mean_absolute_difference_in_changes_between_members_as_percent_of_their_mean_size": 4.2}}}, {"quantity": "the mean over sites of the level (+2/+1) from the conduction edge, in eV", "methods_and_checks": ["Plane-wave PAW DFT in our DFT code, in periodic amorphous cells of about 72 metal atoms that a learned potential quenched and r²SCAN relaxed. r²SCAN found the structures, and the hybrids are single points there. DD-PBE0 has 1/ε∞ of exact exchange, and HISS is a double range-separated hybrid. Each site is an O that was chosen for having the largest share of its cell's highest filled level in r²SCAN. \"HSE06, relaxed\" is no single point, but has each structure converged again in HSE06. At each charge DFT relaxed starting structures about the site. Where a first round of those gave a form of the wanted sort, with an even number of electrons, a learned potential proposed more. The lowest form of that sort was taken, which needn't be the lowest in the cell. Where hops were searched, it then settled, step by step, into any lower minimum that it reaches with its charge kept, either over less than 0.2 eV or, if that minimum is no hop away, by a way no higher than its lowest hop. The film wasn't annealed about it. No atom comes or goes, and charge 0 is the perfect film. At +2 two O are bonded, as a peroxide. The first starts lay within about 3.5 Å of the chosen O, and were followed wherever they relaxed to. At +1 one hole is trapped, within 4.2 Å of the chosen O, and may lie on other atoms. A single hole counts as trapped if two atoms have at least 0.45 of its spin in r²SCAN, by Hirshfeld's moments. r²SCAN tends to spread a hole, and to distort the film too little about it. It may find none where a hybrid would, and the hybrids' single points may bind one too weakly. That, or a missed form, would make the correlation energy U too low. So a hole was also relaxed in HSE06 directly, with the metals pushed back from one O near the defect, and the spin set there. It began from r²SCAN's lowest minimum, or from the form with no hole, and r²SCAN's starts may include its result. In \"HSE06, relaxed\", levels and comparisons between sites take the lower of the two forms, unless that hole went over 4.2 Å away. Where it's over 0.1 eV the lower, those comparisons leave out the other methods' values that involve this charge, as a film's means always do. They leave out those values in every method where HSE06's hole didn't stay at the defect, and r²SCAN's lies over 0.2 eV above one that spread or went elsewhere. A formation energy has the Fermi level at the same method's conduction edge and has Kumagai and Oba's correction for a charge's images. A level (q/q′) is the Fermi level at which those charges' lowest forms tie. Unless they say otherwise, levels are counted from the same method's conduction edge in the perfect cell, with its atoms at rest, so a positive one is in the band. The valence edge is that cell's highest filled level, and a level under it means that the holes would rather be in the band. Two charges' forms may lie at different places, and what is calculated from both then includes the energy of that move. A site that has no such form, as one that traps nothing, has no value. Two sites that lead to one form count once. The methods share their sites, so they can agree on a difference that is only the sites' scatter. At 30 sites of ten such defects in three compositions, r²SCAN's search was repeated with up to twice the starts and other random shakes. Of their 55 forms, 51 kept their energy within 0.05 eV. The other four differed by 0.3 to 0.5 eV (20 to 35% of r²SCAN's mean gap), two each way, so a search can miss a lower form. In cells four times as large, relaxed again in r²SCAN at the lower cutoff and with no new search, 55 formation energies moved by 0.13 eV, and 39 levels by 0.12 (root mean squares; both about 9% of that gap). Those of charged added O, of two holes and of two trapped electrons moved by up to 0.5. One lone hole spread further there. At the same structures, 16 r²SCAN levels differed in VASP by 0.04 eV, and 47 formation energies by 0.08 (root mean squares; 3 and 6% of that gap). From each method's conduction edge, 27 two-electron levels of added O, and of N, F or Cl in an O's place, lay on average 0.60 eV higher in r²SCAN than in the RPA with G₀W₀'s edge, and 0.42 higher in HSE06 (20 and 14% of G₀W₀'s gap). DD-PBE0's and HISS's differed from the RPA's by 2 and 4% of it (root mean squares). No energy or level of this defect in an amorphous film was compared with a measurement, so those and their trends with composition are unchecked. We found no sound measured energy of a peroxide of In, Ga or Zn. In crystals, the enthalpies of making Li₂O₂, SrO₂ and BaO₂ from their metals' oxides and O₂ were compared with measured ones, at 298 K and with r²SCAN's harmonic modes. HSE06's were too high by 0.29 eV for each added O (a root mean square; 49% of their size), which misses our bar of 0.2 eV, DD-PBE0's by 49%, HISS's by 41% and r²SCAN's by 27%. HSE06's changes between metals were off by 17% of the measured changes, within our bar of 50%. In crystalline β-Ga₂O₃ a spin resonance is put down to a hole that traps itself on one O, though that is disputed. r²SCAN's search found none there, which is a miss. HSE06's direct relaxation was added after that, and so doesn't count, but traps one, with its level 0.14 eV (3% of the gap) over the valence edge. HSE06's gap of amorphous InGaZnO₄ is 21% under measured ones, and DD-PBE0's and HISS's are 8 to 9% over."], "members": [{"member": "In:Ga:Zn = 1:0:2, cooled at 10 K/ps", "note": "Over 7 of 7 sites, with a standard error of about 0.06.", "HSE06, relaxed": -1.07}, {"member": "In:Ga:Zn = 1:1:2, cooled at 30 K/ps", "note": "Over 8 of 8 sites, with a standard error of about 0.07.", "HSE06, relaxed": -1.68}, {"member": "In:Ga:Zn = 1:3:2, cooled at 10 K/ps", "note": "Over 8 of 8 sites, with a standard error of about 0.07.", "HSE06, relaxed": -1.93}]}, {"quantity": "the mean over sites of the level (+1/0) from the conduction edge, in eV", "methods_and_checks": ["Plane-wave PAW DFT in our DFT code, in periodic amorphous cells of about 72 metal atoms that a learned potential quenched and r²SCAN relaxed. r²SCAN found the structures, and the hybrids are single points there. DD-PBE0 has 1/ε∞ of exact exchange, and HISS is a double range-separated hybrid. Each site is an O that was chosen for having the largest share of its cell's highest filled level in r²SCAN. \"HSE06, relaxed\" is no single point, but has each structure converged again in HSE06. At each charge DFT relaxed starting structures about the site. Where a first round of those gave a form of the wanted sort, with an even number of electrons, a learned potential proposed more. The lowest form of that sort was taken, which needn't be the lowest in the cell. Where hops were searched, it then settled, step by step, into any lower minimum that it reaches with its charge kept, either over less than 0.2 eV or, if that minimum is no hop away, by a way no higher than its lowest hop. The film wasn't annealed about it. No atom comes or goes, and charge 0 is the perfect film. At +2 two O are bonded, as a peroxide. The first starts lay within about 3.5 Å of the chosen O, and were followed wherever they relaxed to. At +1 one hole is trapped, within 4.2 Å of the chosen O, and may lie on other atoms. A single hole counts as trapped if two atoms have at least 0.45 of its spin in r²SCAN, by Hirshfeld's moments. r²SCAN tends to spread a hole, and to distort the film too little about it. It may find none where a hybrid would, and the hybrids' single points may bind one too weakly. That, or a missed form, would make the correlation energy U too low. So a hole was also relaxed in HSE06 directly, with the metals pushed back from one O near the defect, and the spin set there. It began from r²SCAN's lowest minimum, or from the form with no hole, and r²SCAN's starts may include its result. In \"HSE06, relaxed\", levels and comparisons between sites take the lower of the two forms, unless that hole went over 4.2 Å away. Where it's over 0.1 eV the lower, those comparisons leave out the other methods' values that involve this charge, as a film's means always do. They leave out those values in every method where HSE06's hole didn't stay at the defect, and r²SCAN's lies over 0.2 eV above one that spread or went elsewhere. A formation energy has the Fermi level at the same method's conduction edge and has Kumagai and Oba's correction for a charge's images. A level (q/q′) is the Fermi level at which those charges' lowest forms tie. Unless they say otherwise, levels are counted from the same method's conduction edge in the perfect cell, with its atoms at rest, so a positive one is in the band. The valence edge is that cell's highest filled level, and a level under it means that the holes would rather be in the band. Two charges' forms may lie at different places, and what is calculated from both then includes the energy of that move. A site that has no such form, as one that traps nothing, has no value. Two sites that lead to one form count once. The methods share their sites, so they can agree on a difference that is only the sites' scatter. At 30 sites of ten such defects in three compositions, r²SCAN's search was repeated with up to twice the starts and other random shakes. Of their 55 forms, 51 kept their energy within 0.05 eV. The other four differed by 0.3 to 0.5 eV (20 to 35% of r²SCAN's mean gap), two each way, so a search can miss a lower form. In cells four times as large, relaxed again in r²SCAN at the lower cutoff and with no new search, 55 formation energies moved by 0.13 eV, and 39 levels by 0.12 (root mean squares; both about 9% of that gap). Those of charged added O, of two holes and of two trapped electrons moved by up to 0.5. One lone hole spread further there. At the same structures, 16 r²SCAN levels differed in VASP by 0.04 eV, and 47 formation energies by 0.08 (root mean squares; 3 and 6% of that gap). From each method's conduction edge, 27 two-electron levels of added O, and of N, F or Cl in an O's place, lay on average 0.60 eV higher in r²SCAN than in the RPA with G₀W₀'s edge, and 0.42 higher in HSE06 (20 and 14% of G₀W₀'s gap). DD-PBE0's and HISS's differed from the RPA's by 2 and 4% of it (root mean squares). No energy or level of this defect in an amorphous film was compared with a measurement, so those and their trends with composition are unchecked. We found no sound measured energy of a peroxide of In, Ga or Zn. In crystals, the enthalpies of making Li₂O₂, SrO₂ and BaO₂ from their metals' oxides and O₂ were compared with measured ones, at 298 K and with r²SCAN's harmonic modes. HSE06's were too high by 0.29 eV for each added O (a root mean square; 49% of their size), which misses our bar of 0.2 eV, DD-PBE0's by 49%, HISS's by 41% and r²SCAN's by 27%. HSE06's changes between metals were off by 17% of the measured changes, within our bar of 50%. In crystalline β-Ga₂O₃ a spin resonance is put down to a hole that traps itself on one O, though that is disputed. r²SCAN's search found none there, which is a miss. HSE06's direct relaxation was added after that, and so doesn't count, but traps one, with its level 0.14 eV (3% of the gap) over the valence edge. HSE06's gap of amorphous InGaZnO₄ is 21% under measured ones, and DD-PBE0's and HISS's are 8 to 9% over."], "members": [{"member": "In:Ga:Zn = 1:0:2, cooled at 10 K/ps", "note": "Over 7 of 7 sites, with a standard error of about 0.08.", "HSE06, relaxed": -1.72}, {"member": "In:Ga:Zn = 1:1:2, cooled at 30 K/ps", "note": "Over 8 of 8 sites, with a standard error of about 0.05.", "HSE06, relaxed": -1.98}, {"member": "In:Ga:Zn = 1:3:2, cooled at 10 K/ps", "note": "Over 8 of 8 sites, with a standard error of about 0.08.", "HSE06, relaxed": -2.36}]}, {"quantity": "the mean over sites of the level (+2/0) over the valence edge, in eV", "methods_and_checks": ["Plane-wave PAW DFT in our DFT code, in periodic amorphous cells of about 72 metal atoms that a learned potential quenched and r²SCAN relaxed. r²SCAN found the structures, and the hybrids are single points there. DD-PBE0 has 1/ε∞ of exact exchange, and HISS is a double range-separated hybrid. Each site is an O that was chosen for having the largest share of its cell's highest filled level in r²SCAN. \"HSE06, relaxed\" is no single point, but has each structure converged again in HSE06. At each charge DFT relaxed starting structures about the site. Where a first round of those gave a form of the wanted sort, with an even number of electrons, a learned potential proposed more. The lowest form of that sort was taken, which needn't be the lowest in the cell. Where hops were searched, it then settled, step by step, into any lower minimum that it reaches with its charge kept, either over less than 0.2 eV or, if that minimum is no hop away, by a way no higher than its lowest hop. The film wasn't annealed about it. No atom comes or goes, and charge 0 is the perfect film. At +2 two O are bonded, as a peroxide. The first starts lay within about 3.5 Å of the chosen O, and were followed wherever they relaxed to. At +1 one hole is trapped, within 4.2 Å of the chosen O, and may lie on other atoms. A single hole counts as trapped if two atoms have at least 0.45 of its spin in r²SCAN, by Hirshfeld's moments. r²SCAN tends to spread a hole, and to distort the film too little about it. It may find none where a hybrid would, and the hybrids' single points may bind one too weakly. That, or a missed form, would make the correlation energy U too low. So a hole was also relaxed in HSE06 directly, with the metals pushed back from one O near the defect, and the spin set there. It began from r²SCAN's lowest minimum, or from the form with no hole, and r²SCAN's starts may include its result. In \"HSE06, relaxed\", levels and comparisons between sites take the lower of the two forms, unless that hole went over 4.2 Å away. Where it's over 0.1 eV the lower, those comparisons leave out the other methods' values that involve this charge, as a film's means always do. They leave out those values in every method where HSE06's hole didn't stay at the defect, and r²SCAN's lies over 0.2 eV above one that spread or went elsewhere. A formation energy has the Fermi level at the same method's conduction edge and has Kumagai and Oba's correction for a charge's images. A level (q/q′) is the Fermi level at which those charges' lowest forms tie. Unless they say otherwise, levels are counted from the same method's conduction edge in the perfect cell, with its atoms at rest, so a positive one is in the band. The valence edge is that cell's highest filled level, and a level under it means that the holes would rather be in the band. Two charges' forms may lie at different places, and what is calculated from both then includes the energy of that move. A site that has no such form, as one that traps nothing, has no value. Two sites that lead to one form count once. The methods share their sites, so they can agree on a difference that is only the sites' scatter. At 30 sites of ten such defects in three compositions, r²SCAN's search was repeated with up to twice the starts and other random shakes. Of their 55 forms, 51 kept their energy within 0.05 eV. The other four differed by 0.3 to 0.5 eV (20 to 35% of r²SCAN's mean gap), two each way, so a search can miss a lower form. In cells four times as large, relaxed again in r²SCAN at the lower cutoff and with no new search, 55 formation energies moved by 0.13 eV, and 39 levels by 0.12 (root mean squares; both about 9% of that gap). Those of charged added O, of two holes and of two trapped electrons moved by up to 0.5. One lone hole spread further there. At the same structures, 16 r²SCAN levels differed in VASP by 0.04 eV, and 47 formation energies by 0.08 (root mean squares; 3 and 6% of that gap). From each method's conduction edge, 27 two-electron levels of added O, and of N, F or Cl in an O's place, lay on average 0.60 eV higher in r²SCAN than in the RPA with G₀W₀'s edge, and 0.42 higher in HSE06 (20 and 14% of G₀W₀'s gap). DD-PBE0's and HISS's differed from the RPA's by 2 and 4% of it (root mean squares). No energy or level of this defect in an amorphous film was compared with a measurement, so those and their trends with composition are unchecked. We found no sound measured energy of a peroxide of In, Ga or Zn. In crystals, the enthalpies of making Li₂O₂, SrO₂ and BaO₂ from their metals' oxides and O₂ were compared with measured ones, at 298 K and with r²SCAN's harmonic modes. HSE06's were too high by 0.29 eV for each added O (a root mean square; 49% of their size), which misses our bar of 0.2 eV, DD-PBE0's by 49%, HISS's by 41% and r²SCAN's by 27%. HSE06's changes between metals were off by 17% of the measured changes, within our bar of 50%. In crystalline β-Ga₂O₃ a spin resonance is put down to a hole that traps itself on one O, though that is disputed. r²SCAN's search found none there, which is a miss. HSE06's direct relaxation was added after that, and so doesn't count, but traps one, with its level 0.14 eV (3% of the gap) over the valence edge. HSE06's gap of amorphous InGaZnO₄ is 21% under measured ones, and DD-PBE0's and HISS's are 8 to 9% over."], "members": [{"member": "In:Ga:Zn = 1:0:2, cooled at 10 K/ps", "note": "Over 7 of 7 sites, with a standard error of about 0.04.", "r²SCAN": -0.23, "HSE06": 0.67, "DD-PBE0": 1.04, "HISS": 1.07, "HSE06, relaxed": 0.71}, {"member": "In:Ga:Zn = 1:1:2, cooled at 30 K/ps", "note": "Over 8 of 8 sites, with a standard error of about 0.05.", "r²SCAN": -0.23, "HSE06": 0.69, "DD-PBE0": 1.24, "HISS": 1.12, "HSE06, relaxed": 0.71}, {"member": "In:Ga:Zn = 1:3:2, cooled at 10 K/ps", "note": "Over 8 of 8 sites, with a standard error of about 0.06.", "r²SCAN": -0.22, "HSE06": 0.71, "DD-PBE0": 1.35, "HISS": 1.16, "HSE06, relaxed": 0.75}], "agreement": {"margin": 0.08, "all methods": {"on_each_member's_sign": {"agree": 0, "disagree": 3}, "on_each_pair's_order": {"agree": 0, "disagree": 0, "too_close_to_tell": 3}}, "HSE06 against r²SCAN": {"on_each_member's_sign": {"agree": 0, "disagree": 3}, "on_each_pair's_order": {"agree": 0, "disagree": 0, "too_close_to_tell": 3}, "mean_difference": 0.917, "mean_absolute_difference_as_percent_of_the_mean_size": 404.4, "mean_absolute_difference_in_changes_between_members_as_percent_of_their_mean_size": null}, "DD-PBE0 against r²SCAN": {"on_each_member's_sign": {"agree": 0, "disagree": 3}, "on_each_pair's_order": {"agree": 0, "disagree": 0, "too_close_to_tell": 3}, "mean_difference": 1.44, "mean_absolute_difference_as_percent_of_the_mean_size": 633.8, "mean_absolute_difference_in_changes_between_members_as_percent_of_their_mean_size": null}, "HISS against r²SCAN": {"on_each_member's_sign": {"agree": 0, "disagree": 3}, "on_each_pair's_order": {"agree": 0, "disagree": 0, "too_close_to_tell": 3}, "mean_difference": 1.34, "mean_absolute_difference_as_percent_of_the_mean_size": 592.6, "mean_absolute_difference_in_changes_between_members_as_percent_of_their_mean_size": null}, "HSE06, relaxed against r²SCAN": {"on_each_member's_sign": {"agree": 0, "disagree": 3}, "on_each_pair's_order": {"agree": 0, "disagree": 0, "too_close_to_tell": 3}, "mean_difference": 0.95, "mean_absolute_difference_as_percent_of_the_mean_size": 419.1, "mean_absolute_difference_in_changes_between_members_as_percent_of_their_mean_size": null}}}, {"quantity": "the mean over sites of the level (+2/+1) over the valence edge, in eV", "methods_and_checks": ["Plane-wave PAW DFT in our DFT code, in periodic amorphous cells of about 72 metal atoms that a learned potential quenched and r²SCAN relaxed. r²SCAN found the structures, and the hybrids are single points there. DD-PBE0 has 1/ε∞ of exact exchange, and HISS is a double range-separated hybrid. Each site is an O that was chosen for having the largest share of its cell's highest filled level in r²SCAN. \"HSE06, relaxed\" is no single point, but has each structure converged again in HSE06. At each charge DFT relaxed starting structures about the site. Where a first round of those gave a form of the wanted sort, with an even number of electrons, a learned potential proposed more. The lowest form of that sort was taken, which needn't be the lowest in the cell. Where hops were searched, it then settled, step by step, into any lower minimum that it reaches with its charge kept, either over less than 0.2 eV or, if that minimum is no hop away, by a way no higher than its lowest hop. The film wasn't annealed about it. No atom comes or goes, and charge 0 is the perfect film. At +2 two O are bonded, as a peroxide. The first starts lay within about 3.5 Å of the chosen O, and were followed wherever they relaxed to. At +1 one hole is trapped, within 4.2 Å of the chosen O, and may lie on other atoms. A single hole counts as trapped if two atoms have at least 0.45 of its spin in r²SCAN, by Hirshfeld's moments. r²SCAN tends to spread a hole, and to distort the film too little about it. It may find none where a hybrid would, and the hybrids' single points may bind one too weakly. That, or a missed form, would make the correlation energy U too low. So a hole was also relaxed in HSE06 directly, with the metals pushed back from one O near the defect, and the spin set there. It began from r²SCAN's lowest minimum, or from the form with no hole, and r²SCAN's starts may include its result. In \"HSE06, relaxed\", levels and comparisons between sites take the lower of the two forms, unless that hole went over 4.2 Å away. Where it's over 0.1 eV the lower, those comparisons leave out the other methods' values that involve this charge, as a film's means always do. They leave out those values in every method where HSE06's hole didn't stay at the defect, and r²SCAN's lies over 0.2 eV above one that spread or went elsewhere. A formation energy has the Fermi level at the same method's conduction edge and has Kumagai and Oba's correction for a charge's images. A level (q/q′) is the Fermi level at which those charges' lowest forms tie. Unless they say otherwise, levels are counted from the same method's conduction edge in the perfect cell, with its atoms at rest, so a positive one is in the band. The valence edge is that cell's highest filled level, and a level under it means that the holes would rather be in the band. Two charges' forms may lie at different places, and what is calculated from both then includes the energy of that move. A site that has no such form, as one that traps nothing, has no value. Two sites that lead to one form count once. The methods share their sites, so they can agree on a difference that is only the sites' scatter. At 30 sites of ten such defects in three compositions, r²SCAN's search was repeated with up to twice the starts and other random shakes. Of their 55 forms, 51 kept their energy within 0.05 eV. The other four differed by 0.3 to 0.5 eV (20 to 35% of r²SCAN's mean gap), two each way, so a search can miss a lower form. In cells four times as large, relaxed again in r²SCAN at the lower cutoff and with no new search, 55 formation energies moved by 0.13 eV, and 39 levels by 0.12 (root mean squares; both about 9% of that gap). Those of charged added O, of two holes and of two trapped electrons moved by up to 0.5. One lone hole spread further there. At the same structures, 16 r²SCAN levels differed in VASP by 0.04 eV, and 47 formation energies by 0.08 (root mean squares; 3 and 6% of that gap). From each method's conduction edge, 27 two-electron levels of added O, and of N, F or Cl in an O's place, lay on average 0.60 eV higher in r²SCAN than in the RPA with G₀W₀'s edge, and 0.42 higher in HSE06 (20 and 14% of G₀W₀'s gap). DD-PBE0's and HISS's differed from the RPA's by 2 and 4% of it (root mean squares). No energy or level of this defect in an amorphous film was compared with a measurement, so those and their trends with composition are unchecked. We found no sound measured energy of a peroxide of In, Ga or Zn. In crystals, the enthalpies of making Li₂O₂, SrO₂ and BaO₂ from their metals' oxides and O₂ were compared with measured ones, at 298 K and with r²SCAN's harmonic modes. HSE06's were too high by 0.29 eV for each added O (a root mean square; 49% of their size), which misses our bar of 0.2 eV, DD-PBE0's by 49%, HISS's by 41% and r²SCAN's by 27%. HSE06's changes between metals were off by 17% of the measured changes, within our bar of 50%. In crystalline β-Ga₂O₃ a spin resonance is put down to a hole that traps itself on one O, though that is disputed. r²SCAN's search found none there, which is a miss. HSE06's direct relaxation was added after that, and so doesn't count, but traps one, with its level 0.14 eV (3% of the gap) over the valence edge. HSE06's gap of amorphous InGaZnO₄ is 21% under measured ones, and DD-PBE0's and HISS's are 8 to 9% over."], "members": [{"member": "In:Ga:Zn = 1:0:2, cooled at 10 K/ps", "note": "Over 7 of 7 sites, with a standard error of about 0.05.", "HSE06, relaxed": 1.04}, {"member": "In:Ga:Zn = 1:1:2, cooled at 30 K/ps", "note": "Over 8 of 8 sites, with a standard error of about 0.08.", "HSE06, relaxed": 0.87}, {"member": "In:Ga:Zn = 1:3:2, cooled at 10 K/ps", "note": "Over 8 of 8 sites, with a standard error of about 0.07.", "HSE06, relaxed": 0.96}]}, {"quantity": "the mean over sites of the level (+1/0) over the valence edge, in eV", "methods_and_checks": ["Plane-wave PAW DFT in our DFT code, in periodic amorphous cells of about 72 metal atoms that a learned potential quenched and r²SCAN relaxed. r²SCAN found the structures, and the hybrids are single points there. DD-PBE0 has 1/ε∞ of exact exchange, and HISS is a double range-separated hybrid. Each site is an O that was chosen for having the largest share of its cell's highest filled level in r²SCAN. \"HSE06, relaxed\" is no single point, but has each structure converged again in HSE06. At each charge DFT relaxed starting structures about the site. Where a first round of those gave a form of the wanted sort, with an even number of electrons, a learned potential proposed more. The lowest form of that sort was taken, which needn't be the lowest in the cell. Where hops were searched, it then settled, step by step, into any lower minimum that it reaches with its charge kept, either over less than 0.2 eV or, if that minimum is no hop away, by a way no higher than its lowest hop. The film wasn't annealed about it. No atom comes or goes, and charge 0 is the perfect film. At +2 two O are bonded, as a peroxide. The first starts lay within about 3.5 Å of the chosen O, and were followed wherever they relaxed to. At +1 one hole is trapped, within 4.2 Å of the chosen O, and may lie on other atoms. A single hole counts as trapped if two atoms have at least 0.45 of its spin in r²SCAN, by Hirshfeld's moments. r²SCAN tends to spread a hole, and to distort the film too little about it. It may find none where a hybrid would, and the hybrids' single points may bind one too weakly. That, or a missed form, would make the correlation energy U too low. So a hole was also relaxed in HSE06 directly, with the metals pushed back from one O near the defect, and the spin set there. It began from r²SCAN's lowest minimum, or from the form with no hole, and r²SCAN's starts may include its result. In \"HSE06, relaxed\", levels and comparisons between sites take the lower of the two forms, unless that hole went over 4.2 Å away. Where it's over 0.1 eV the lower, those comparisons leave out the other methods' values that involve this charge, as a film's means always do. They leave out those values in every method where HSE06's hole didn't stay at the defect, and r²SCAN's lies over 0.2 eV above one that spread or went elsewhere. A formation energy has the Fermi level at the same method's conduction edge and has Kumagai and Oba's correction for a charge's images. A level (q/q′) is the Fermi level at which those charges' lowest forms tie. Unless they say otherwise, levels are counted from the same method's conduction edge in the perfect cell, with its atoms at rest, so a positive one is in the band. The valence edge is that cell's highest filled level, and a level under it means that the holes would rather be in the band. Two charges' forms may lie at different places, and what is calculated from both then includes the energy of that move. A site that has no such form, as one that traps nothing, has no value. Two sites that lead to one form count once. The methods share their sites, so they can agree on a difference that is only the sites' scatter. At 30 sites of ten such defects in three compositions, r²SCAN's search was repeated with up to twice the starts and other random shakes. Of their 55 forms, 51 kept their energy within 0.05 eV. The other four differed by 0.3 to 0.5 eV (20 to 35% of r²SCAN's mean gap), two each way, so a search can miss a lower form. In cells four times as large, relaxed again in r²SCAN at the lower cutoff and with no new search, 55 formation energies moved by 0.13 eV, and 39 levels by 0.12 (root mean squares; both about 9% of that gap). Those of charged added O, of two holes and of two trapped electrons moved by up to 0.5. One lone hole spread further there. At the same structures, 16 r²SCAN levels differed in VASP by 0.04 eV, and 47 formation energies by 0.08 (root mean squares; 3 and 6% of that gap). From each method's conduction edge, 27 two-electron levels of added O, and of N, F or Cl in an O's place, lay on average 0.60 eV higher in r²SCAN than in the RPA with G₀W₀'s edge, and 0.42 higher in HSE06 (20 and 14% of G₀W₀'s gap). DD-PBE0's and HISS's differed from the RPA's by 2 and 4% of it (root mean squares). No energy or level of this defect in an amorphous film was compared with a measurement, so those and their trends with composition are unchecked. We found no sound measured energy of a peroxide of In, Ga or Zn. In crystals, the enthalpies of making Li₂O₂, SrO₂ and BaO₂ from their metals' oxides and O₂ were compared with measured ones, at 298 K and with r²SCAN's harmonic modes. HSE06's were too high by 0.29 eV for each added O (a root mean square; 49% of their size), which misses our bar of 0.2 eV, DD-PBE0's by 49%, HISS's by 41% and r²SCAN's by 27%. HSE06's changes between metals were off by 17% of the measured changes, within our bar of 50%. In crystalline β-Ga₂O₃ a spin resonance is put down to a hole that traps itself on one O, though that is disputed. r²SCAN's search found none there, which is a miss. HSE06's direct relaxation was added after that, and so doesn't count, but traps one, with its level 0.14 eV (3% of the gap) over the valence edge. HSE06's gap of amorphous InGaZnO₄ is 21% under measured ones, and DD-PBE0's and HISS's are 8 to 9% over."], "members": [{"member": "In:Ga:Zn = 1:0:2, cooled at 10 K/ps", "note": "Over 7 of 7 sites, with a standard error of about 0.06.", "HSE06, relaxed": 0.38}, {"member": "In:Ga:Zn = 1:1:2, cooled at 30 K/ps", "note": "Over 8 of 8 sites, with a standard error of about 0.05.", "HSE06, relaxed": 0.56}, {"member": "In:Ga:Zn = 1:3:2, cooled at 10 K/ps", "note": "Over 8 of 8 sites, with a standard error of about 0.08.", "HSE06, relaxed": 0.54}]}, {"quantity": "the mean over sites of the correlation energy U, which is the second electron's level less the first's, in eV", "methods_and_checks": ["Plane-wave PAW DFT in our DFT code, in periodic amorphous cells of about 72 metal atoms that a learned potential quenched and r²SCAN relaxed. r²SCAN found the structures, and the hybrids are single points there. DD-PBE0 has 1/ε∞ of exact exchange, and HISS is a double range-separated hybrid. Each site is an O that was chosen for having the largest share of its cell's highest filled level in r²SCAN. \"HSE06, relaxed\" is no single point, but has each structure converged again in HSE06. At each charge DFT relaxed starting structures about the site. Where a first round of those gave a form of the wanted sort, with an even number of electrons, a learned potential proposed more. The lowest form of that sort was taken, which needn't be the lowest in the cell. Where hops were searched, it then settled, step by step, into any lower minimum that it reaches with its charge kept, either over less than 0.2 eV or, if that minimum is no hop away, by a way no higher than its lowest hop. The film wasn't annealed about it. No atom comes or goes, and charge 0 is the perfect film. At +2 two O are bonded, as a peroxide. The first starts lay within about 3.5 Å of the chosen O, and were followed wherever they relaxed to. At +1 one hole is trapped, within 4.2 Å of the chosen O, and may lie on other atoms. A single hole counts as trapped if two atoms have at least 0.45 of its spin in r²SCAN, by Hirshfeld's moments. r²SCAN tends to spread a hole, and to distort the film too little about it. It may find none where a hybrid would, and the hybrids' single points may bind one too weakly. That, or a missed form, would make the correlation energy U too low. So a hole was also relaxed in HSE06 directly, with the metals pushed back from one O near the defect, and the spin set there. It began from r²SCAN's lowest minimum, or from the form with no hole, and r²SCAN's starts may include its result. In \"HSE06, relaxed\", levels and comparisons between sites take the lower of the two forms, unless that hole went over 4.2 Å away. Where it's over 0.1 eV the lower, those comparisons leave out the other methods' values that involve this charge, as a film's means always do. They leave out those values in every method where HSE06's hole didn't stay at the defect, and r²SCAN's lies over 0.2 eV above one that spread or went elsewhere. A formation energy has the Fermi level at the same method's conduction edge and has Kumagai and Oba's correction for a charge's images. A level (q/q′) is the Fermi level at which those charges' lowest forms tie. Unless they say otherwise, levels are counted from the same method's conduction edge in the perfect cell, with its atoms at rest, so a positive one is in the band. The valence edge is that cell's highest filled level, and a level under it means that the holes would rather be in the band. Two charges' forms may lie at different places, and what is calculated from both then includes the energy of that move. A site that has no such form, as one that traps nothing, has no value. Two sites that lead to one form count once. The methods share their sites, so they can agree on a difference that is only the sites' scatter. At 30 sites of ten such defects in three compositions, r²SCAN's search was repeated with up to twice the starts and other random shakes. Of their 55 forms, 51 kept their energy within 0.05 eV. The other four differed by 0.3 to 0.5 eV (20 to 35% of r²SCAN's mean gap), two each way, so a search can miss a lower form. In cells four times as large, relaxed again in r²SCAN at the lower cutoff and with no new search, 55 formation energies moved by 0.13 eV, and 39 levels by 0.12 (root mean squares; both about 9% of that gap). Those of charged added O, of two holes and of two trapped electrons moved by up to 0.5. One lone hole spread further there. At the same structures, 16 r²SCAN levels differed in VASP by 0.04 eV, and 47 formation energies by 0.08 (root mean squares; 3 and 6% of that gap). From each method's conduction edge, 27 two-electron levels of added O, and of N, F or Cl in an O's place, lay on average 0.60 eV higher in r²SCAN than in the RPA with G₀W₀'s edge, and 0.42 higher in HSE06 (20 and 14% of G₀W₀'s gap). DD-PBE0's and HISS's differed from the RPA's by 2 and 4% of it (root mean squares). No energy or level of this defect in an amorphous film was compared with a measurement, so those and their trends with composition are unchecked. We found no sound measured energy of a peroxide of In, Ga or Zn. In crystals, the enthalpies of making Li₂O₂, SrO₂ and BaO₂ from their metals' oxides and O₂ were compared with measured ones, at 298 K and with r²SCAN's harmonic modes. HSE06's were too high by 0.29 eV for each added O (a root mean square; 49% of their size), which misses our bar of 0.2 eV, DD-PBE0's by 49%, HISS's by 41% and r²SCAN's by 27%. HSE06's changes between metals were off by 17% of the measured changes, within our bar of 50%. In crystalline β-Ga₂O₃ a spin resonance is put down to a hole that traps itself on one O, though that is disputed. r²SCAN's search found none there, which is a miss. HSE06's direct relaxation was added after that, and so doesn't count, but traps one, with its level 0.14 eV (3% of the gap) over the valence edge. HSE06's gap of amorphous InGaZnO₄ is 21% under measured ones, and DD-PBE0's and HISS's are 8 to 9% over."], "members": [{"member": "In:Ga:Zn = 1:0:2, cooled at 10 K/ps", "note": "Over 7 of 7 sites, with a standard error of about 0.09.", "HSE06, relaxed": -0.66}, {"member": "In:Ga:Zn = 1:1:2, cooled at 30 K/ps", "note": "Over 8 of 8 sites, with a standard error of about 0.11.", "HSE06, relaxed": -0.3}, {"member": "In:Ga:Zn = 1:3:2, cooled at 10 K/ps", "note": "Over 8 of 8 sites, with a standard error of about 0.09.", "HSE06, relaxed": -0.42}]}, {"quantity": "the mean over sites of the formation energy at charge +2, in eV", "methods_and_checks": ["Plane-wave PAW DFT in our DFT code, in periodic amorphous cells of about 72 metal atoms that a learned potential quenched and r²SCAN relaxed. r²SCAN found the structures, and the hybrids are single points there. DD-PBE0 has 1/ε∞ of exact exchange, and HISS is a double range-separated hybrid. Each site is an O that was chosen for having the largest share of its cell's highest filled level in r²SCAN. \"HSE06, relaxed\" is no single point, but has each structure converged again in HSE06. At each charge DFT relaxed starting structures about the site. Where a first round of those gave a form of the wanted sort, with an even number of electrons, a learned potential proposed more. The lowest form of that sort was taken, which needn't be the lowest in the cell. Where hops were searched, it then settled, step by step, into any lower minimum that it reaches with its charge kept, either over less than 0.2 eV or, if that minimum is no hop away, by a way no higher than its lowest hop. The film wasn't annealed about it. No atom comes or goes, and charge 0 is the perfect film. At +2 two O are bonded, as a peroxide. The first starts lay within about 3.5 Å of the chosen O, and were followed wherever they relaxed to. At +1 one hole is trapped, within 4.2 Å of the chosen O, and may lie on other atoms. A single hole counts as trapped if two atoms have at least 0.45 of its spin in r²SCAN, by Hirshfeld's moments. r²SCAN tends to spread a hole, and to distort the film too little about it. It may find none where a hybrid would, and the hybrids' single points may bind one too weakly. That, or a missed form, would make the correlation energy U too low. So a hole was also relaxed in HSE06 directly, with the metals pushed back from one O near the defect, and the spin set there. It began from r²SCAN's lowest minimum, or from the form with no hole, and r²SCAN's starts may include its result. In \"HSE06, relaxed\", levels and comparisons between sites take the lower of the two forms, unless that hole went over 4.2 Å away. Where it's over 0.1 eV the lower, those comparisons leave out the other methods' values that involve this charge, as a film's means always do. They leave out those values in every method where HSE06's hole didn't stay at the defect, and r²SCAN's lies over 0.2 eV above one that spread or went elsewhere. A formation energy has the Fermi level at the same method's conduction edge and has Kumagai and Oba's correction for a charge's images. A level (q/q′) is the Fermi level at which those charges' lowest forms tie. Unless they say otherwise, levels are counted from the same method's conduction edge in the perfect cell, with its atoms at rest, so a positive one is in the band. The valence edge is that cell's highest filled level, and a level under it means that the holes would rather be in the band. Two charges' forms may lie at different places, and what is calculated from both then includes the energy of that move. A site that has no such form, as one that traps nothing, has no value. Two sites that lead to one form count once. The methods share their sites, so they can agree on a difference that is only the sites' scatter. At 30 sites of ten such defects in three compositions, r²SCAN's search was repeated with up to twice the starts and other random shakes. Of their 55 forms, 51 kept their energy within 0.05 eV. The other four differed by 0.3 to 0.5 eV (20 to 35% of r²SCAN's mean gap), two each way, so a search can miss a lower form. In cells four times as large, relaxed again in r²SCAN at the lower cutoff and with no new search, 55 formation energies moved by 0.13 eV, and 39 levels by 0.12 (root mean squares; both about 9% of that gap). Those of charged added O, of two holes and of two trapped electrons moved by up to 0.5. One lone hole spread further there. At the same structures, 16 r²SCAN levels differed in VASP by 0.04 eV, and 47 formation energies by 0.08 (root mean squares; 3 and 6% of that gap). From each method's conduction edge, 27 two-electron levels of added O, and of N, F or Cl in an O's place, lay on average 0.60 eV higher in r²SCAN than in the RPA with G₀W₀'s edge, and 0.42 higher in HSE06 (20 and 14% of G₀W₀'s gap). DD-PBE0's and HISS's differed from the RPA's by 2 and 4% of it (root mean squares). No energy or level of this defect in an amorphous film was compared with a measurement, so those and their trends with composition are unchecked. We found no sound measured energy of a peroxide of In, Ga or Zn. In crystals, the enthalpies of making Li₂O₂, SrO₂ and BaO₂ from their metals' oxides and O₂ were compared with measured ones, at 298 K and with r²SCAN's harmonic modes. HSE06's were too high by 0.29 eV for each added O (a root mean square; 49% of their size), which misses our bar of 0.2 eV, DD-PBE0's by 49%, HISS's by 41% and r²SCAN's by 27%. HSE06's changes between metals were off by 17% of the measured changes, within our bar of 50%. In crystalline β-Ga₂O₃ a spin resonance is put down to a hole that traps itself on one O, though that is disputed. r²SCAN's search found none there, which is a miss. HSE06's direct relaxation was added after that, and so doesn't count, but traps one, with its level 0.14 eV (3% of the gap) over the valence edge. HSE06's gap of amorphous InGaZnO₄ is 21% under measured ones, and DD-PBE0's and HISS's are 8 to 9% over."], "members": [{"member": "In:Ga:Zn = 1:0:2, cooled at 10 K/ps", "note": "Over 7 of 7 sites, with a standard error of about 0.12.", "r²SCAN": 2.37, "HSE06": 2.76, "DD-PBE0": 3.36, "HISS": 3.73, "HSE06, relaxed": 2.79}, {"member": "In:Ga:Zn = 1:1:2, cooled at 30 K/ps", "note": "Over 8 of 8 sites, with a standard error of about 0.08.", "r²SCAN": 3.18, "HSE06": 3.61, "DD-PBE0": 4.48, "HISS": 4.57, "HSE06, relaxed": 3.66}, {"member": "In:Ga:Zn = 1:3:2, cooled at 10 K/ps", "note": "Over 8 of 8 sites, with a standard error of about 0.12.", "r²SCAN": 3.78, "HSE06": 4.25, "DD-PBE0": 5.24, "HISS": 5.21, "HSE06, relaxed": 4.29}], "agreement": {"margin": 0.17, "all methods": {"on_each_member's_sign": {"agree": 3, "disagree": 0}, "on_each_pair's_order": {"agree": 3, "disagree": 0}}, "HSE06 against r²SCAN": {"on_each_member's_sign": {"agree": 3, "disagree": 0}, "on_each_pair's_order": {"agree": 3, "disagree": 0}, "mean_difference": 0.43, "mean_absolute_difference_as_percent_of_the_mean_size": 13.8, "mean_absolute_difference_in_changes_between_members_as_percent_of_their_mean_size": 5.7}, "DD-PBE0 against r²SCAN": {"on_each_member's_sign": {"agree": 3, "disagree": 0}, "on_each_pair's_order": {"agree": 3, "disagree": 0}, "mean_difference": 1.25, "mean_absolute_difference_as_percent_of_the_mean_size": 40.2, "mean_absolute_difference_in_changes_between_members_as_percent_of_their_mean_size": 33.3}, "HISS against r²SCAN": {"on_each_member's_sign": {"agree": 3, "disagree": 0}, "on_each_pair's_order": {"agree": 3, "disagree": 0}, "mean_difference": 1.39, "mean_absolute_difference_as_percent_of_the_mean_size": 44.8, "mean_absolute_difference_in_changes_between_members_as_percent_of_their_mean_size": 5.0}, "HSE06, relaxed against r²SCAN": {"on_each_member's_sign": {"agree": 3, "disagree": 0}, "on_each_pair's_order": {"agree": 3, "disagree": 0}, "mean_difference": 0.47, "mean_absolute_difference_as_percent_of_the_mean_size": 15.1, "mean_absolute_difference_in_changes_between_members_as_percent_of_their_mean_size": 6.4}}}, {"quantity": "the mean over sites of the formation energy at charge +1, in eV", "methods_and_checks": ["Plane-wave PAW DFT in our DFT code, in periodic amorphous cells of about 72 metal atoms that a learned potential quenched and r²SCAN relaxed. r²SCAN found the structures, and the hybrids are single points there. DD-PBE0 has 1/ε∞ of exact exchange, and HISS is a double range-separated hybrid. Each site is an O that was chosen for having the largest share of its cell's highest filled level in r²SCAN. \"HSE06, relaxed\" is no single point, but has each structure converged again in HSE06. At each charge DFT relaxed starting structures about the site. Where a first round of those gave a form of the wanted sort, with an even number of electrons, a learned potential proposed more. The lowest form of that sort was taken, which needn't be the lowest in the cell. Where hops were searched, it then settled, step by step, into any lower minimum that it reaches with its charge kept, either over less than 0.2 eV or, if that minimum is no hop away, by a way no higher than its lowest hop. The film wasn't annealed about it. No atom comes or goes, and charge 0 is the perfect film. At +2 two O are bonded, as a peroxide. The first starts lay within about 3.5 Å of the chosen O, and were followed wherever they relaxed to. At +1 one hole is trapped, within 4.2 Å of the chosen O, and may lie on other atoms. A single hole counts as trapped if two atoms have at least 0.45 of its spin in r²SCAN, by Hirshfeld's moments. r²SCAN tends to spread a hole, and to distort the film too little about it. It may find none where a hybrid would, and the hybrids' single points may bind one too weakly. That, or a missed form, would make the correlation energy U too low. So a hole was also relaxed in HSE06 directly, with the metals pushed back from one O near the defect, and the spin set there. It began from r²SCAN's lowest minimum, or from the form with no hole, and r²SCAN's starts may include its result. In \"HSE06, relaxed\", levels and comparisons between sites take the lower of the two forms, unless that hole went over 4.2 Å away. Where it's over 0.1 eV the lower, those comparisons leave out the other methods' values that involve this charge, as a film's means always do. They leave out those values in every method where HSE06's hole didn't stay at the defect, and r²SCAN's lies over 0.2 eV above one that spread or went elsewhere. A formation energy has the Fermi level at the same method's conduction edge and has Kumagai and Oba's correction for a charge's images. A level (q/q′) is the Fermi level at which those charges' lowest forms tie. Unless they say otherwise, levels are counted from the same method's conduction edge in the perfect cell, with its atoms at rest, so a positive one is in the band. The valence edge is that cell's highest filled level, and a level under it means that the holes would rather be in the band. Two charges' forms may lie at different places, and what is calculated from both then includes the energy of that move. A site that has no such form, as one that traps nothing, has no value. Two sites that lead to one form count once. The methods share their sites, so they can agree on a difference that is only the sites' scatter. At 30 sites of ten such defects in three compositions, r²SCAN's search was repeated with up to twice the starts and other random shakes. Of their 55 forms, 51 kept their energy within 0.05 eV. The other four differed by 0.3 to 0.5 eV (20 to 35% of r²SCAN's mean gap), two each way, so a search can miss a lower form. In cells four times as large, relaxed again in r²SCAN at the lower cutoff and with no new search, 55 formation energies moved by 0.13 eV, and 39 levels by 0.12 (root mean squares; both about 9% of that gap). Those of charged added O, of two holes and of two trapped electrons moved by up to 0.5. One lone hole spread further there. At the same structures, 16 r²SCAN levels differed in VASP by 0.04 eV, and 47 formation energies by 0.08 (root mean squares; 3 and 6% of that gap). From each method's conduction edge, 27 two-electron levels of added O, and of N, F or Cl in an O's place, lay on average 0.60 eV higher in r²SCAN than in the RPA with G₀W₀'s edge, and 0.42 higher in HSE06 (20 and 14% of G₀W₀'s gap). DD-PBE0's and HISS's differed from the RPA's by 2 and 4% of it (root mean squares). No energy or level of this defect in an amorphous film was compared with a measurement, so those and their trends with composition are unchecked. We found no sound measured energy of a peroxide of In, Ga or Zn. In crystals, the enthalpies of making Li₂O₂, SrO₂ and BaO₂ from their metals' oxides and O₂ were compared with measured ones, at 298 K and with r²SCAN's harmonic modes. HSE06's were too high by 0.29 eV for each added O (a root mean square; 49% of their size), which misses our bar of 0.2 eV, DD-PBE0's by 49%, HISS's by 41% and r²SCAN's by 27%. HSE06's changes between metals were off by 17% of the measured changes, within our bar of 50%. In crystalline β-Ga₂O₃ a spin resonance is put down to a hole that traps itself on one O, though that is disputed. r²SCAN's search found none there, which is a miss. HSE06's direct relaxation was added after that, and so doesn't count, but traps one, with its level 0.14 eV (3% of the gap) over the valence edge. HSE06's gap of amorphous InGaZnO₄ is 21% under measured ones, and DD-PBE0's and HISS's are 8 to 9% over."], "members": [{"member": "In:Ga:Zn = 1:0:2, cooled at 10 K/ps", "note": "Over 7 of 7 sites, with a standard error of about 0.08.", "HSE06, relaxed": 1.72}, {"member": "In:Ga:Zn = 1:1:2, cooled at 30 K/ps", "note": "Over 8 of 8 sites, with a standard error of about 0.05.", "HSE06, relaxed": 1.98}, {"member": "In:Ga:Zn = 1:3:2, cooled at 10 K/ps", "note": "Over 8 of 8 sites, with a standard error of about 0.08.", "HSE06, relaxed": 2.36}]}]}